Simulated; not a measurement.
{"series": "Mn adatoms on Cu(111), under strain", "what_changes": "the biaxial strain", "about": "These values are gathered from the members' own records, and the series may have further members that aren't given here. A pair of members is compared in the methods that have both. The methods disagree on it if two put it in opposite orders, each by more than any stated margin, and it's otherwise too close to tell if one is within that margin. Signs are counted likewise. A percentage is null where the mean size is within the margin. Agreement between methods doesn't show that they're right.", "quantities": [{"quantity": "barrier for hopping, in the easiest direction, in eV", "methods_and_checks": [{"for": ["3% of biaxial compression", "1.5% of biaxial compression", "1.5% of biaxial tension", "3% of biaxial tension"], "about": "Plane-wave PAW in the DFT code. Sites and paths were searched on a learned potential that was corrected to each member's first method, and were converged in every semilocal one, while any hybrid's values are single points. A barrier for hopping is the highest saddle on the lowest route that was found from the adatom's lowest site to a copy of it, less that site's energy. On flat faces, mostly of metals, r²SCAN+rVV10's barriers have a median error of 26% against 87 measurements, which misses our mark of 20%. No strained, capped, alloyed or partly covered metal was among them."}, {"for": ["no strain"], "about": "Plane-wave PAW in the DFT code. Sites and paths were searched on a learned potential that was corrected to each member's first method, and were converged in every semilocal one, while any hybrid's values are single points. A barrier for hopping is the highest saddle on the lowest route that was found from the adatom's lowest site to a copy of it, less that site's energy. On flat faces, mostly of metals, r²SCAN+rVV10's barriers have a median error of 26% against 87 measurements, which misses our mark of 20%."}], "members": [{"member": "3% of biaxial compression", "r²SCAN+rVV10": 0.023, "PBEsol": 0.021, "RPBE": 0.02}, {"member": "1.5% of biaxial compression", "r²SCAN+rVV10": 0.026, "PBEsol": 0.026, "RPBE": 0.024}, {"member": "no strain", "r²SCAN+rVV10": 0.029, "PBEsol": 0.03, "RPBE": 0.027}, {"member": "1.5% of biaxial tension", "r²SCAN+rVV10": 0.03, "PBEsol": 0.032, "RPBE": 0.029}, {"member": "3% of biaxial tension", "r²SCAN+rVV10": 0.03, "PBEsol": 0.03, "RPBE": 0.028}], "agreement": {"margin": 0.02, "all methods": {"on_each_member's_sign": {"agree": 4, "disagree": 0, "too_close_to_tell": 1}, "on_each_pair's_order": {"agree": 0, "disagree": 0, "too_close_to_tell": 10}}, "PBEsol against r²SCAN+rVV10": {"on_each_member's_sign": {"agree": 5, "disagree": 0}, "on_each_pair's_order": {"agree": 0, "disagree": 0, "too_close_to_tell": 10}, "mean_difference": 0.0002, "mean_absolute_difference_as_percent_of_the_mean_size": 3.6, "mean_absolute_difference_in_changes_between_members_as_percent_of_their_mean_size": null}, "RPBE against r²SCAN+rVV10": {"on_each_member's_sign": {"agree": 4, "disagree": 0, "too_close_to_tell": 1}, "on_each_pair's_order": {"agree": 0, "disagree": 0, "too_close_to_tell": 10}, "mean_difference": -0.002, "mean_absolute_difference_as_percent_of_the_mean_size": 7.2, "mean_absolute_difference_in_changes_between_members_as_percent_of_their_mean_size": null}}}, {"quantity": "adsorption energy, in eV", "methods_and_checks": ["Plane-wave PAW in the DFT code. Sites and paths were searched on a learned potential that was corrected to each member's first method, and were converged in every semilocal one, while any hybrid's values are single points. An adsorption energy is from the clean slab and the free atom, and is negative where the atom binds. Against 26 measured adsorption energies of metal atoms, nearly all on metals, r²SCAN+rVV10's median error is 26% (0.53 eV; always guessing the measured median gives 15%), and it binds too strongly in 21. That misses our mark of 10%."], "members": [{"member": "3% of biaxial compression", "r²SCAN+rVV10": -2.635, "PBEsol": -2.78, "RPBE": -1.927}, {"member": "1.5% of biaxial compression", "r²SCAN+rVV10": -2.677, "PBEsol": -2.814, "RPBE": -1.97}, {"member": "no strain", "r²SCAN+rVV10": -2.705, "PBEsol": -2.848, "RPBE": -2.042}, {"member": "1.5% of biaxial tension", "r²SCAN+rVV10": -2.741, "PBEsol": -2.892, "RPBE": -2.05}, {"member": "3% of biaxial tension", "r²SCAN+rVV10": -2.696, "PBEsol": -2.862, "RPBE": -1.999}], "agreement": {"margin": 0.02, "all methods": {"on_each_member's_sign": {"agree": 5, "disagree": 0}, "on_each_pair's_order": {"agree": 7, "disagree": 0, "too_close_to_tell": 3}}, "PBEsol against r²SCAN+rVV10": {"on_each_member's_sign": {"agree": 5, "disagree": 0}, "on_each_pair's_order": {"agree": 8, "disagree": 0, "too_close_to_tell": 2}, "mean_difference": -0.148, "mean_absolute_difference_as_percent_of_the_mean_size": 5.5, "mean_absolute_difference_in_changes_between_members_as_percent_of_their_mean_size": 27.5}, "RPBE against r²SCAN+rVV10": {"on_each_member's_sign": {"agree": 5, "disagree": 0}, "on_each_pair's_order": {"agree": 7, "disagree": 0, "too_close_to_tell": 3}, "mean_difference": 0.693, "mean_absolute_difference_as_percent_of_the_mean_size": 25.8, "mean_absolute_difference_in_changes_between_members_as_percent_of_their_mean_size": 44.2}}}]}